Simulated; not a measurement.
{"material": "amorphous SiO₂/largely crystalline HfO₂ with an oxide layer of 75% Mo and 25% Pa", "family": "dipole layers between amorphous silica and largely crystalline hafnia", "design": {"dopant": "Pa", "codopant": "Mo", "share": 75}, "added_cations_1e14_per_cm2": {"Mo": 5.44, "Pa": 1.81}, "method": "Learned potentials made this structure. NEP89 quenched the two films, and PET-MAD relaxed them, and then, with every mass set to 25 u, melted the middle of the stack at 5000 K, held it at 3200 K for 4.5 ps, cooled it to 1400 K in 9 ps and then to 100 K, and relaxed it. r²SCAN at 500 eV (PAW, Γ point, dipole correction) then relaxed it for up to 12 steps, towards 0.12 eV/Å. Atoms tagged 0 stayed where the potentials put them, and those tagged 2 moved as one body. The undoped stacks' and crystalline oxides' values were calculated beforehand in the DFT code, with the same PAW files. A threshold shift is the vacuum step of a blank, which is the same stack with a layer of HfO₂, less this stack's.", "check_against_measurements": "This method missed its check: for six elements, differences between mean shifts were 0.32 V off, where 0.25 was allowed and predicting no change gives 0.44. That supports a large change's direction, and not its size. The other quantities are unchecked. No measured shift was compared for Mo. No measured shift was compared for Pa.", "limits": "There is no silicon channel, gate metal or fixed charge, and the layer was put at the interface by hand. The potentials have no explicit long-range electrostatics. PET-MAD's energies favour large dipoles more than r²SCAN's do, so it probably exaggerates differences between layers. The slab's free faces can set its gap. The melt's height is fixed by an assumed volume for each oxide, which the added thickness mostly repeats.", "note": "This is one small glass. Its step scatters from glass to glass by 0.6 to 1.2 V, depending on the layer, so only the mean of many is a prediction. A state's shares are as the DFT code divides it among the atoms, and another division would give other shares.", "zero_of_the_shifts": "The blank only adds HfO₂ to HfO₂, which should shift nothing, yet its vacuum step lies 0.26 ± 0.05 V from that of the stack with no layer, for an unknown cause. So the zero of these shifts is unsure by about that much, and those from the blank were mostly more negative than the measured ones. This layer's mean shift is negative from the blank and positive from the stack with no layer, so the calculation doesn't show which way it moves a threshold.", "threshold_shift_of_all_cells_V": {"mean": -0.238, "standard_error": 0.08, "cells": 124, "mean_from_the_stack_with_no_layer": 0.026}, "r2SCAN": {"vacuum_step_hafnia_less_silica_eV": -1.761, "slab_gap_eV": 1.916, "highest_filled_state_shares": {"O": 0.96, "Si": 0.0, "Hf": 0.04, "Mo": 0.0, "Pa": 0.0}, "lowest_empty_state_shares": {"O": 0.4, "Si": 0.0, "Hf": 0.03, "Mo": 0.57, "Pa": 0.0}, "threshold_shift_V": 0.191, "largest_force_left_eV_per_angstrom": 0.081, "dopants": {"Mo": {"effective_coordination_number": 4.09, "oxygen_bond_angstrom": 1.798, "share_of_its_oxygens_on_Si": 0.13, "share_of_its_oxygens_on_Hf": 0.52}, "Pa": {"effective_coordination_number": 5.63, "oxygen_bond_angstrom": 2.173, "share_of_its_oxygens_on_Si": 0.17, "share_of_its_oxygens_on_Hf": 0.67}}, "Si_O_Si_bridges": 45, "oxygens_on_one_Si": 6, "O_O_bonds": 0}, "structure_from_the_learned_potentials": {"cell_angstrom": [10.5, 10.5, 31.0], "elements": "O Si Si O O Si Si O O Si O O O O O O Si Si O O O O O Si O O O O O Si O O Si Si Si O O O O O Si O Si O O Si O Si O O O O O O Si Si Si O Si O Si O O O O O Si Si Si O O O O O O O Hf O O Hf Hf O Hf O Hf O O Hf O O O Hf O O Hf O Hf O O Hf O O O O Hf O O O Hf Hf O O O Hf O Hf O Hf O O O Hf O Hf O Hf O O O Hf O O Hf O O Hf O Hf O O O Hf O O O O O Mo O Mo Mo Mo O O O O O O Pa O O O Mo O O O Mo O O O O O O O Pa", "tags": "0111011010010010000011001111000001011000110100110100011000110100110110001221211212112121121222211112112222122112222121112112211212111221221121221111111111111111111111111111111", "positions_angstrom": [[3.617, 1.126, 7.588], [10.392, 1.216, 11.847], [6.768, 0.41, 11.391], [7.778, 0.789, 10.196], [2.63, 7.328, 5.762], [6.947, 5.642, 11.976], [3.822, 1.028, 11.303], [6.095, 4.151, 5.999], [6.302, 4.27, 12.564], [1.507, 3.139, 6.384], [9.418, 0.23, 6.215], [2.088, 8.382, 10.223], [2.141, 4.634, 6.145], [0.182, 6.115, 6.207], [6.107, 2.984, 10.373], [10.441, 2.784, 6.052], [6.279, 2.517, 6.189], [1.749, 6.162, 6.538], [7.219, 9.412, 7.067], [8.988, 1.961, 8.138], [4.286, 2.343, 12.18], [9.992, 10.168, 12.134], [2.459, 2.173, 5.488], [8.832, 9.543, 7.168], [6.735, 1.61, 12.489], [4.433, 8.285, 11.332], [2.777, 2.433, 18.365], [2.193, 7.939, 12.807], [9.32, 8.074, 6.772], [2.61, 7.685, 8.857], [4.846, 8.746, 6.528], [6.202, 2.205, 7.788], [6.778, 5.261, 6.989], [8.045, 7.43, 14.287], [9.443, 6.507, 7.143], [10.377, 1.33, 10.231], [5.243, 0.319, 10.832], [1.699, 2.822, 7.979], [9.465, 6.393, 8.775], [7.808, 2.2, 5.737], [8.908, 9.0, 12.005], [5.935, 6.302, 10.906], [3.26, 8.761, 6.305], [9.028, 8.053, 10.72], [5.09, 1.649, 5.472], [9.194, 1.832, 6.514], [2.95, 1.559, 10.048], [2.897, 8.742, 11.609], [9.324, 9.931, 8.667], [8.324, 5.53, 11.122], [3.969, 6.852, 9.171], [2.619, 8.9, 7.783], [6.53, 4.688, 8.489], [2.958, 10.326, 11.958], [5.831, 2.856, 11.968], [3.077, 2.262, 8.615], [6.088, 8.315, 7.434], [6.265, 6.781, 6.944], [9.426, 6.501, 10.397], [7.379, 9.559, 12.073], [3.602, 1.123, 5.957], [8.745, 6.85, 15.594], [8.343, 5.433, 6.644], [1.749, 6.509, 8.145], [6.525, 7.143, 17.162], [9.232, 8.033, 13.316], [5.746, 3.326, 8.866], [9.122, 0.893, 9.326], [5.132, 7.45, 10.144], [5.972, 8.356, 9.067], [3.092, 10.142, 5.455], [4.138, 3.494, 8.715], [0.942, 6.405, 15.327], [0.106, 7.921, 23.522], [0.155, 9.672, 25.477], [6.801, 5.78, 21.712], [1.521, 9.671, 24.002], [0.668, 1.294, 19.79], [0.875, 10.288, 15.229], [6.77, 2.664, 24.02], [0.252, 4.516, 21.423], [5.358, 0.919, 23.532], [5.826, 3.464, 17.819], [8.869, 8.031, 19.87], [9.362, 4.415, 25.112], [4.09, 4.736, 17.993], [8.214, 9.668, 25.542], [4.32, 0.625, 18.269], [2.531, 4.128, 16.042], [7.881, 4.414, 23.734], [3.871, 2.726, 21.738], [6.77, 6.165, 24.02], [2.956, 9.669, 25.536], [8.216, 6.168, 25.542], [1.521, 2.67, 23.999], [1.093, 9.721, 21.874], [10.283, 7.984, 21.397], [6.435, 5.021, 19.136], [5.102, 1.853, 16.988], [6.773, 9.666, 24.016], [6.602, 2.605, 21.863], [9.026, 9.642, 21.643], [5.4, 2.664, 25.492], [5.354, 4.414, 23.534], [1.52, 6.171, 24.002], [2.636, 7.921, 23.718], [5.66, 4.456, 15.896], [7.884, 7.916, 23.728], [9.36, 7.917, 25.112], [2.256, 6.543, 19.84], [6.417, 7.697, 19.679], [5.356, 7.91, 23.533], [8.214, 2.664, 25.545], [9.362, 0.918, 25.111], [5.4, 6.162, 25.493], [10.31, 0.646, 21.503], [0.104, 4.419, 23.52], [2.406, 2.241, 20.398], [5.12, 9.588, 16.975], [9.11, 5.802, 18.287], [0.157, 2.67, 25.478], [7.968, 6.237, 19.871], [1.796, 4.282, 19.952], [4.103, 4.418, 25.114], [5.399, 9.666, 25.483], [10.226, 6.682, 16.943], [9.518, 3.446, 20.091], [2.638, 0.918, 23.716], [4.153, 6.829, 16.464], [4.103, 7.917, 25.114], [1.418, 6.173, 21.81], [3.504, 7.773, 18.943], [5.306, 1.06, 21.285], [2.634, 4.423, 23.718], [0.156, 6.168, 25.478], [7.434, 9.455, 20.155], [0.109, 0.924, 23.52], [4.104, 0.917, 25.112], [6.438, 9.93, 21.828], [1.018, 2.606, 21.919], [7.887, 0.917, 23.725], [5.0, 6.631, 18.587], [2.957, 2.669, 25.529], [2.957, 6.171, 25.533], [1.2, 1.791, 12.592], [2.46, 10.417, 17.513], [9.742, 4.841, 13.559], [0.8, 10.225, 16.898], [5.235, 2.595, 19.553], [1.991, 4.005, 17.773], [4.087, 5.282, 15.648], [9.352, 2.176, 18.79], [0.96, 7.949, 19.874], [7.798, 9.544, 17.7], [7.914, 2.761, 17.957], [0.159, 2.724, 15.155], [3.544, 0.593, 20.26], [3.848, 5.654, 14.014], [0.849, 6.332, 13.265], [4.144, 5.852, 20.486], [10.048, 0.966, 17.434], [5.924, 0.137, 19.435], [0.2, 3.244, 13.548], [0.316, 6.196, 11.171], [1.676, 4.3, 13.224], [0.348, 3.399, 17.766], [6.656, 8.801, 16.643], [7.134, 8.719, 14.856], [9.416, 6.003, 21.313], [0.104, 8.606, 17.281], [7.115, 6.541, 13.332], [1.51, 5.845, 17.995], [8.634, 0.905, 19.848], [9.356, 2.309, 12.517], [5.368, 4.324, 21.248]]}, "structure_after_r2SCAN": {"cell_angstrom": [10.5, 10.5, 31.0], "elements": "O Si Si O O Si Si O O Si O O O O O O Si Si O O O O O Si O O O O O Si O O Si Si Si O O O O O Si O Si O O Si O Si O O O O O O Si Si Si O Si O Si O O O O O Si Si Si O O O O O O O Hf O O Hf Hf O Hf O Hf O O Hf O O O Hf O O Hf O Hf O O Hf O O O O Hf O O O Hf Hf O O O Hf O Hf O Hf O O O Hf O Hf O Hf O O O Hf O O Hf O O Hf O Hf O O O Hf O O O O O Mo O Mo Mo Mo O O O O O O Pa O O O Mo O O O Mo O O O O O O O Pa", "tags": "0111011010010010000011001111000001011000110100110100011000110100110110001221211212112121121222211112112222122112222121112112211212111221221121221111111111111111111111111111111", "positions_angstrom": [[3.617, 1.126, 7.588], [10.462, 1.156, 11.813], [6.809, 0.425, 11.422], [7.809, 0.807, 10.224], [2.63, 7.328, 5.762], [6.952, 5.639, 11.954], [3.846, 1.014, 11.308], [6.095, 4.151, 5.999], [6.287, 4.285, 12.562], [1.507, 3.139, 6.384], [9.418, 0.23, 6.215], [2.089, 8.379, 10.226], [2.141, 4.634, 6.145], [0.182, 6.115, 6.207], [6.108, 2.981, 10.374], [10.441, 2.784, 6.052], [6.279, 2.517, 6.189], [1.749, 6.162, 6.538], [7.219, 9.412, 7.067], [8.988, 1.961, 8.138], [4.296, 2.333, 12.187], [10.099, 10.094, 12.085], [2.459, 2.173, 5.488], [8.832, 9.543, 7.168], [6.754, 1.638, 12.505], [4.429, 8.249, 11.347], [2.67, 2.428, 18.364], [2.17, 7.92, 12.806], [9.32, 8.074, 6.772], [2.61, 7.685, 8.857], [4.846, 8.746, 6.528], [6.202, 2.205, 7.788], [6.778, 5.261, 6.989], [8.042, 7.433, 14.275], [9.443, 6.507, 7.143], [10.407, 1.323, 10.209], [5.281, 0.303, 10.875], [1.699, 2.822, 7.979], [9.465, 6.393, 8.775], [7.808, 2.2, 5.737], [8.952, 8.979, 12.018], [5.953, 6.298, 10.879], [3.26, 8.761, 6.305], [8.994, 8.011, 10.743], [5.09, 1.649, 5.472], [9.194, 1.832, 6.514], [2.984, 1.54, 10.046], [2.898, 8.726, 11.612], [9.324, 9.931, 8.667], [8.33, 5.485, 11.11], [3.969, 6.852, 9.171], [2.619, 8.9, 7.783], [6.53, 4.688, 8.489], [2.982, 10.307, 11.963], [5.833, 2.862, 11.966], [3.077, 2.262, 8.615], [6.088, 8.315, 7.434], [6.265, 6.781, 6.944], [9.426, 6.474, 10.395], [7.451, 9.598, 12.122], [3.602, 1.123, 5.957], [8.688, 6.782, 15.578], [8.343, 5.433, 6.644], [1.749, 6.509, 8.145], [6.465, 7.14, 17.171], [9.263, 8.023, 13.343], [5.746, 3.326, 8.866], [9.133, 0.894, 9.322], [5.134, 7.447, 10.136], [5.972, 8.356, 9.067], [3.092, 10.142, 5.455], [4.138, 3.494, 8.715], [0.899, 6.355, 15.308], [-0.051, 7.9, 23.529], [-0.003, 9.651, 25.484], [6.679, 5.755, 21.717], [1.363, 9.65, 24.009], [0.532, 1.288, 19.787], [0.75, 10.303, 15.197], [6.612, 2.643, 24.028], [0.139, 4.5, 21.429], [5.201, 0.898, 23.539], [5.736, 3.427, 17.826], [8.744, 8.013, 19.892], [9.204, 4.394, 25.12], [3.989, 4.708, 17.962], [8.056, 9.647, 25.55], [4.208, 0.547, 18.241], [2.428, 4.088, 16.038], [7.723, 4.393, 23.741], [3.735, 2.728, 21.726], [6.612, 6.144, 24.027], [2.799, 9.648, 25.544], [8.058, 6.147, 25.549], [1.363, 2.649, 24.007], [0.963, 9.711, 21.874], [10.158, 7.967, 21.4], [6.326, 5.012, 19.136], [4.984, 1.824, 17.018], [6.615, 9.645, 24.023], [6.459, 2.583, 21.882], [8.898, 9.632, 21.64], [5.242, 2.643, 25.5], [5.196, 4.392, 23.541], [1.362, 6.15, 24.009], [2.478, 7.9, 23.725], [5.582, 4.432, 15.915], [7.727, 7.895, 23.736], [9.202, 7.896, 25.119], [2.147, 6.538, 19.829], [6.294, 7.686, 19.687], [5.198, 7.888, 23.541], [8.057, 2.643, 25.553], [9.204, 0.896, 25.118], [5.243, 6.141, 25.5], [10.184, 0.625, 21.517], [-0.053, 4.398, 23.528], [2.28, 2.227, 20.394], [5.047, 9.562, 16.952], [9.046, 5.806, 18.286], [-0.001, 2.649, 25.485], [7.872, 6.221, 19.852], [1.677, 4.264, 19.952], [3.945, 4.397, 25.122], [5.242, 9.645, 25.49], [10.168, 6.642, 16.907], [9.415, 3.44, 20.068], [2.48, 0.897, 23.723], [4.084, 6.814, 16.475], [3.945, 7.896, 25.122], [1.295, 6.154, 21.815], [3.384, 7.766, 18.92], [5.174, 1.051, 21.286], [2.476, 4.402, 23.726], [-0.002, 6.147, 25.486], [7.299, 9.435, 20.166], [-0.049, 0.903, 23.528], [3.947, 0.896, 25.12], [6.297, 9.914, 21.832], [0.883, 2.579, 21.92], [7.729, 0.895, 23.733], [4.9, 6.636, 18.584], [2.8, 2.648, 25.536], [2.8, 6.15, 25.541], [1.262, 1.773, 12.525], [2.331, 10.398, 17.481], [9.803, 4.774, 13.517], [0.676, 10.214, 16.863], [5.158, 2.624, 19.589], [1.888, 3.98, 17.758], [4.004, 5.248, 15.7], [9.24, 2.139, 18.799], [0.836, 7.931, 19.878], [7.707, 9.529, 17.747], [7.816, 2.746, 17.947], [0.218, 2.64, 15.142], [3.424, 0.591, 20.226], [3.748, 5.632, 14.066], [0.94, 6.23, 13.241], [4.03, 5.839, 20.442], [9.924, 0.954, 17.432], [5.804, 0.128, 19.435], [0.222, 3.166, 13.539], [0.317, 6.189, 11.185], [1.698, 4.231, 13.199], [0.247, 3.384, 17.746], [6.604, 8.792, 16.641], [7.143, 8.712, 14.868], [9.301, 5.968, 21.3], [0.009, 8.583, 17.234], [7.122, 6.564, 13.292], [1.43, 5.817, 17.979], [8.489, 0.904, 19.858], [9.403, 2.181, 12.552], [5.258, 4.317, 21.24]]}, "run_times": ["melt and quench of 2 cells with the learned potential PET-MAD, 64 runs (175 atoms): 2,319 to 5,600 s each on 4 vCPUs (AMD EPYC, Intel Xeon).", "r²SCAN relaxation, 127 runs (175 atoms): 278 to 2,631 s each on 16 vCPUs (AMD EPYC, Intel Xeon).", "HSE06 single point, 4 runs (175 atoms): 526 to 1,227 s each on 16 vCPUs (AMD EPYC, Intel Xeon)."]}